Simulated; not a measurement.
{"formula": "YVO4", "space_group": "I4_1/amd", "property": "relaxed structure and ground state", "method": {"name": "revPBE+D3", "program": "dft", "in_general": "The crystal is relaxed with density functional theory in a plane-wave PAW code, using revPBE+D3, with spin. That is revPBE, a GGA functional, with the D3(BJ) correction for dispersion forces. DFT starts from a learned potential's guess (PET-MAD or PET-OMat) where that lies near the starting structure, and from the starting structure too where the guess goes far. A few collinear magnetic orders are tried wherever a moment survives, and the relaxation keeps the starting symmetry unless such an order lowers it. All this is at 0 K, for perfectly ordered crystals, without zero-point energy, spin–orbit coupling or a Hubbard U."}, "structure": {"origin_choice": 2, "cell": {"a": 7.137, "c": 6.304}, "sites": [["Y", "4a", 0, 0.75, 0.125], ["V", "4b", 0, 0.25, 0.375], ["O", "16h", 0, 0.0647, 0.2016]], "relaxed_in": "revPBE+D3", "starting_structure": "a measured one from the Crystallography Open Database", "before_relaxation": {"space_group": "I4_1/amd", "origin_choice": 2, "cell": {"a": 7.118, "c": 6.289}, "sites": [["Y", "4a", 0, 0.75, 0.125], ["V", "4b", 0, 0.25, 0.375], ["O", "16h", 0, 0.0658, 0.2008]]}}, "values": {"volume_Å3_per_atom": 13.38, "density_g_per_cm3": 4.22, "formation_energy_eV_per_atom": -2.94, "band_gap_eV": 2.94, "least_direct_gap_eV": 2.94, "magnetic_order": "none"}, "measured": ["Measured at an unlisted temperature: a = 7.118 Å and c = 6.289 Å (Chakoumakos et al., Journal of Solid State Chemistry, 1994; COD 9009764). The relaxed volume is 0.8% larger. In the measured cell, the relaxed fractional coordinates put every atom within 0.01 Å of its measured place."], "notes_on_the_results": {"notes": ["Relaxed YVO₄: space group I4_1/amd, 12 atoms in the primitive cell, 13.38 Å³ per atom, 4.22 g/cm³", "Neighbours: Y has 8 O (4 at 2.30 and 4 at 2.45 Å) [distorted YO₈ triangular dodecahedron]. V has 4 O at 1.72 Å [VO₄ tetrahedron, angles 101 to 114°]. O has 1 V at 1.72 Å and 2 Y at 2.30 and 2.45 Å. The shortest Y–V distance is 3.15 Å, Y–Y 3.90 Å and V–V 3.90 Å.", "Formation energy: −2.940 eV per atom, from hcp Y (space group P6_3/mmc), bcc V (space group Im-3m) and O₂ molecules.", "Magnetism: no moments survive from a start with parallel spins.", "Band gap (revPBE+D3): 2.94 eV, direct, at Γ."]}, "run_times": {"this_calculation": ["revPBE+D3 single point, 2 runs (12 atoms): 3 s (256 k-points) and 4 s (4×4×4 k-mesh, spin-polarised) on 4 vCPUs (AMD EPYC).", "revPBE+D3 relaxation (12 atoms, 4×4×4 k-mesh, 7 steps): 10 s on 4 vCPUs (AMD EPYC).", "revPBE+D3 single point with band energies, 3 runs (12 atoms, 4×4×4 k-mesh): from 2 s (bands at 10 k-points) to 4 s (bands at 9 k-points) on 4 vCPUs (AMD EPYC), summing to 10 s.", "s-dftd3, D3 dispersion energies at several volumes (12 atoms): 1 s on 4 vCPUs (Intel Xeon).", "Together these used 1.9 vCPU-minutes."]}}